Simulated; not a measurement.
{"material": "PtTeSe on Bi₂Te₂Se", "family": "stacked monolayers of unlike semiconductors", "design": {"first": "Bi2Te2Se", "second": "PtTeSe"}, "what": "The band offsets of one monolayer on another. The barrier for an electron is the second sheet's conduction edge less the first's, and for a hole the first's valence edge less the second's. Where a sheet's two faces are of different elements, the one named last faces the other sheet. A polar sheet's free structure may be given either way up. No sheet's stability was tested. Structures are Cartesian, in Å.", "method": "The programs are VASP 6.6.1 (our patched build r9) and our DFT code, both without spin polarisation. Each free sheet is relaxed in r²SCAN+rVV10 in VASP, within its structure type, after a rough relaxation in PBEsol. Its band edges against the vacuum are from HSE06 in VASP, plus a shift by spin–orbit coupling. Its r²SCAN edges, which are given for comparison, are also VASP's, without the coupling. For Bi₂Te₂Se, the spin–orbit shift is the difference between HSE06's bands with and without the coupling, in our DFT code. That sheet's bands are then interpolated onto a finer k-mesh, with the help of r²SCAN's bands with the coupling, also from our DFT code. For PtTeSe, the spin–orbit shift is from r²SCAN in VASP. The rise in the vacuum level across PtTeSe is from HSE06 in VASP, without the coupling. A slightly strained common cell gives the spacing, the binding and the dipole that joining makes, which is added to the offsets. The stack is relaxed in r²SCAN+rVV10 in VASP, with no dipole correction. Its binding and dipole are from single points in r²SCAN+rVV10 in our DFT code, with a dipole correction and without spin–orbit coupling. The common cell stands for a twisted or incommensurate stack, on which the spacing and binding depend. The sheets' mixing of states and screening of each other are left out, as are excitons, and an alloy is one ordered cell. The check against measurements used only VASP, with spin–orbit shifts from r²SCAN, so the steps in our DFT code are untested against measurement.", "check_against_measurements": {"summary": "No barrier for electrons was scored against a measurement in this family. Five between dichalcogenides of Mo, W or Pt were missed by 0.07 eV on average (Baranowski 2017, Li 2021, Catanzaro 2023, Zhao 2024, Zhang 2025). The one that was found for another sheet, from MoS₂ into BN, is converted from two measurements for holes that disagree (Xing 2020, Huberich 2026), and the calculation is 1.3 eV under their mean. The barrier for holes failed its check, mostly through doubtful measurements that it missed by up to 2.8 eV, as from WSe₂ into SnS₂ (Zribi 2019). It was 0.4 to 0.5 eV too small into BN from three dichalcogenides (Ulstrup 2019, Sushko 2020, Magorrian 2022), and 0.4 too large from MoSe₂ into PbI₂ (Xiao 2020). From WS₂ into GaS it is 0.97 eV, against 0.58 for stoichiometric GaS and 0.92 for a sulphur-poor film (Lu 2021). The least change below is a guess from those misses. No binding energy was checked.", "properties": {"barrier for electrons": {"bar": "unchecked", "least_change_taken_as_resolved": "0.6 eV"}}, "failed": {"barrier for holes": "an error in a change of 1.12 eV, against a bar of 0.35 and 1.07 for predicting no change, mostly through three doubtful measurements among nine"}}, "caution": "Some of these results are doubtful; see the notes after them.", "first": {"name": "Bi2Te2Se", "formula": "Bi2Te2Se", "structure_type": "five planes, like Bi₂Te₃", "edges_against_the_facing_vacuum_eV": {"r2SCAN": {"valence": -5.644, "conduction": -4.463}, "HSE06": {"valence": -5.813, "conduction": -4.451}, "HSE06_with_spin_orbit_shift": {"valence": -5.609, "conduction": -5.103}}, "edges_in_this_cell's_zone": ["0.14 Å⁻¹ from Γ", "Γ"], "gap_eV": 0.506, "least_direct_gap_eV": 0.747, "vacuum_rise_from_far_to_facing_side_eV": 0.0, "before_relaxing": {"symbols": ["Te", "Bi", "Se", "Bi", "Te"], "cell": [[4.5, 0.0, 0.0], [-2.25, 3.897114, 0.0], [0.0, 0.0, 19.19308]], "positions": [[0.0, 0.0, 7.0], [0.0, 2.598076, 8.5], [2.25, 1.299038, 9.59654], [0.0, 0.0, 10.69308], [0.0, 2.598076, 12.19308]]}, "relaxed": {"symbols": ["Te", "Bi", "Se", "Bi", "Te"], "cell": [[4.287766, 0.0, 0.0], [-2.143883, 3.713314, 0.0], [0.0, 0.0, 21.246226]], "positions": [[0.0, 0.0, 7.0], [0.0, 2.475543, 8.760946], [2.143883, 1.237771, 10.623113], [-0.0, 0.0, 12.48528], [0.0, 2.475543, 14.246226]]}}, "second": {"name": "PtTeSe", "formula": "PtTeSe", "structure_type": "octahedra, like CdI₂", "edges_against_the_facing_vacuum_eV": {"r2SCAN": {"valence": -5.848, "conduction": -4.722}, "HSE06": {"valence": -5.997, "conduction": -4.565}, "HSE06_with_spin_orbit_shift": {"valence": -5.727, "conduction": -4.596}}, "edges_in_this_cell's_zone": ["Γ", "0.82 Å⁻¹ from Γ"], "gap_eV": 1.131, "least_direct_gap_eV": 1.656, "vacuum_rise_from_far_to_facing_side_eV": 0.883, "before_relaxing": {"symbols": ["Se", "Pt", "Te"], "cell": [[3.6608, 0.0, 0.0], [-1.8304, 3.170346, 0.0], [0.0, 0.0, 17.188142]], "positions": [[-0.0, 2.113564, 7.0], [0.0, 0.0, 8.444454], [1.8304, 1.056782, 10.188142]]}, "relaxed": {"symbols": ["Se", "Pt", "Te"], "cell": [[3.832608, 0.0, 0.0], [-1.916304, 3.319136, 0.0], [0.0, 0.0, 16.727501]], "positions": [[-0.0, 2.212757, 7.0], [-0.0, 0.0, 8.309944], [1.916304, 1.106379, 9.727501]]}}, "alignment": "type II, with electrons in Bi₂Te₂Se and holes in PtTeSe, 0.47 eV apart", "barriers_from_first_into_second_eV": {"electron": 0.657, "hole": -0.032}, "stack": {"principal_strains": [[0.0162, 0.0162], [-0.0154, -0.0154]], "spacing_A": 3.434, "rigid_binding_meV_per_A2": 14.95, "rise_of_second_sheet_by_the_dipole_eV": 0.15, "before_relaxing": {"symbols": ["Te", "Bi", "Se", "Bi", "Te", "Te", "Bi", "Se", "Bi", "Te", "Te", "Bi", "Se", "Bi", "Te", "Se", "Pt", "Te", "Se", "Pt", "Te", "Se", "Pt", "Te", "Se", "Pt", "Te"], "cell": [[7.546865, 0.0, 0.0], [-3.773433, 6.535777, 0.0], [0.0, 0.0, 27.402727]], "positions": [[-0.0, 4.357185, 7.0], [2.515622, 4.357185, 8.760946], [1.25781, 2.178592, 10.623113], [-0.0, 4.357185, 12.48528], [2.515622, 4.357185, 14.246226], [0.0, 0.0, 7.0], [2.515622, 0.0, 8.760946], [-2.515622, 4.357185, 10.623113], [0.0, 0.0, 12.48528], [2.515622, 0.0, 14.246226], [3.773432, 2.178592, 7.0], [-1.257811, 2.178592, 8.760946], [5.031243, -0.0, 10.623113], [3.773432, 2.178592, 12.48528], [-1.257811, 2.178592, 14.246226], [0.31, 2.348592, 17.675226], [-1.576716, 3.437888, 18.98517], [5.970149, 1.259296, 20.402727], [4.083432, 2.348592, 17.675226], [2.196716, 3.437888, 18.98517], [2.196717, 1.259296, 20.402727], [-1.576717, 5.616481, 17.675226], [0.31, 0.17, 18.98517], [4.083433, 4.527184, 20.402727], [2.196716, 5.616481, 17.675226], [4.083433, 0.17, 18.98517], [0.31, 4.527184, 20.402727]]}, "relaxed": {"symbols": ["Te", "Bi", "Se", "Bi", "Te", "Te", "Bi", "Se", "Bi", "Te", "Te", "Bi", "Se", "Bi", "Te", "Se", "Pt", "Te", "Se", "Pt", "Te", "Se", "Pt", "Te", "Se", "Pt", "Te"], "cell": [[7.546865, 0.0, 0.0], [-3.773433, 6.535777, 0.0], [0.0, 0.0, 27.402862]], "positions": [[-0.000261, 4.357654, 7.000082], [2.51494, 4.357565, 8.735691], [1.248364, 2.178733, 10.581557], [0.001632, 4.35336, 12.430589], [2.521713, 4.337874, 14.17085], [0.000306, -0.000107, 7.003147], [2.516374, -0.002445, 8.735422], [-2.511437, 4.366662, 10.579351], [-0.002752, 0.002146, 12.426569], [2.524876, 0.021555, 14.161147], [3.773771, 2.178242, 7.0], [6.288656, 2.180097, 8.734932], [5.037401, -0.009107, 10.579776], [3.774529, 2.179698, 12.427279], [6.274561, 2.177283, 14.179048], [0.324352, 2.353239, 17.600146], [-1.575672, 3.429181, 18.9447], [5.968516, 1.250005, 20.402862], [4.078688, 2.349225, 17.593756], [2.199505, 3.443857, 18.942095], [2.194363, 1.267037, 20.399898], [-1.582071, 5.596092, 17.61633], [0.311241, 0.171865, 18.943466], [4.089702, 4.52912, 20.398523], [2.190085, 5.630625, 17.607521], [4.07819, 0.171697, 18.944082], [0.308483, 4.526613, 20.396602]]}}, "notes_on_the_results": {"warnings": ["One barrier is too near zero for this method to settle the type of alignment."]}, "run_times": ["HSE06 bands of a free sheet in our DFT code, on 12×12 k-points (5 atoms): 20 s on 16 vCPUs (Intel Xeon).", "HSE06 bands of a free sheet with spin–orbit coupling in our DFT code, on 12×12 k-points (5 atoms): 940 s on 16 vCPUs (Intel Xeon).", "r²SCAN bands of a free sheet with spin–orbit coupling in our DFT code, on 24×24 k-points (5 atoms): 44 s on 16 vCPUs (AMD EPYC).", "single point in r²SCAN+rVV10, in our DFT code, 3 runs (12 to 27 atoms): 21 to 154 s each on 8 vCPUs (AMD EPYC, Intel Xeon)."]}